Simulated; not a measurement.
{"step": "SiBr(CH3)3* → SiBr(CH3)2* + CH3*", "face": "Mo(110)", "about": "Part of a network of reactions for the thermal atomic layer deposition of Mo on itself. The slab was cut from the crystal at rev-vdW-DF2's lattice (a = 3.149 Å), and is 6.7 Å thick, with its lowest 50% of atoms held. In rev-vdW-DF2's tests of this slab with Cl, CO and an adatom, a finer k-mesh than the energies' moved an energy of adsorption by up to 0.03 eV (1.5%), a wider cell (where the site was the same) by 0.02 eV (0.8%), and more held layers by 0.02 eV (0.9%), where the percentages are of those energies' mean size. ", "method": "Plane-wave PAW DFT in our DFT code. rev-vdW-DF2 made the structures and vibrations, from starts that learned potentials proposed, and r²SCAN+rVV10, optB88-vdW and RPBE are single points on those structures. optB88-vdW is close kin to rev-vdW-DF2, so their agreement shows little, and RPBE has no dispersion, so it binds large fragments too weakly. A star marks what is adsorbed. Each fragment is alone in its cell on a clean face, where a film that grows is crowded and rough. Energies are electronic, with no zero-point energy unless they say so. The slab is Mo64, with its lowest 32 atoms held, in a cell of 1.12 nm² by 25 Å, with a dipole correction. Its k-mesh is 2×2 shifted for structures and 3×3 for energies, which are extrapolated from a Gaussian smearing of 0.2 eV. Each energy had a search for lower electronic states. rev-vdW-DF2's also tested for a magnet, and the other methods have spin only where it found one. Wavenumbers are with the slab held still, so by the reduced mass the stretch of a bond to one of its atoms is too low, by up to about half where that atom is much the lighter. Reactants and products are each at their lowest found, and apart, from runs that aren't among those timed here. For a metal complex that any cycle doses, a whole silane, H2, O2, O3 and N2O, that is only among the forms in which it lands from the gas. Free molecules and solids were relaxed in rev-vdW-DF2 too, in cells and meshes of their own, and each method has one cutoff for them and the slab. Atoms count as bonded within 1.22 times the sum of their covalent radii plus 0.1 Å, and hollows of different stacking aren't told apart.", "search": "The learned potential PET-MAD began 36 scans and 80 guesses with the bonds half made, and refined the lowest. Another learned potential climbed from 32 copies of the lowest tops. DFT tried 4 of the lowest paths, and a lower one may exist. Moves between sites and conformers are taken to be faster than the step. One calculator jumped between all these structures, which is the likely cause of any warning on its trajectory's energy.", "known_errors": ["Against 15 barriers of small molecules on Ru, Rh, Ir and NiAl, derived from measurements (three are those of functionals that match molecular beams, one of them RPBE), the mean absolute error was 0.41 eV (46% of the mean size) in rev-vdW-DF2, 0.50 (55%) in r²SCAN+rVV10, 0.35 (39%) in optB88-vdW and 0.16 (18%) in RPBE. On average rev-vdW-DF2 put the 7 from the gas 0.56 eV (77%) too low, the 5 splittings on the surface 0.29 eV (31%) too low and the 3 recombinations 0.28 eV (22%) too high. In rev-vdW-DF2, 29 differences between them of over 0.2 eV (0.87 on average) were 58% off, and 86% had the right sign. So rev-vdW-DF2 missed our pass mark (0.2 eV and 25%, with differences under 50% off and 85% right in sign). RPBE met it. Trends between faces are barely tested. No measured case had a halogen, a precursor or a large ligand, or was on Mo or a silicide.", "A random 162 steps were searched again on PET-MAD alone, about three times as hard and from another seed. In rev-vdW-DF2 its top was over 0.1 eV lower (about 14% of a typical barrier) in 24, and that much higher in 11. Only 10 of the lower ones were converged saddles that lead to the products, and those were at most 0.5 eV lower.", "As a test of the program alone, VASP made r²SCAN+rVV10 single points on the same structures for 1099 steps of smaller fragments without spin. Its barriers differed from our DFT code's by a mean 0.004 eV (0.6% of their mean size), and by at most 0.03."], "outcome": "On the lowest proposed path DFT couldn't converge this step's saddle, so the barrier is only an estimate, which may be too high or too low. The top is no stationary point: DFT relaxed it with its reacting coordinates held where PET-MAD's path was highest, and with springs on any other bond within the adsorbate that was about to part. Its distances from the slab were held too, as a first relaxation slid away from that point or was otherwise unsound. ", "reaction_energy_eV": {"rev-vdW-DF2": 0.76, "r²SCAN+rVV10": 0.84, "optB88-vdW": 0.84, "RPBE": 1.3, "range": "0.54 eV, 58% of their mean size (0.08 eV without RPBE)", "signs": "agree"}, "in_rev-vdW-DF2": {"apart": {"SiBr(CH3)3*": "Br to 2 Mo", "CH3*": "C to 3 Mo", "SiBr(CH3)2*": "Br to 3 Mo"}, "at_the_top": {"bonds_to_the_slab_Å": {"Br14–Mo(s)": [2.7, 2.78]}, "own_bonds_Å": {"C1–Si5": 1.91, "Si5–C6": 1.86, "Si5–C10": 1.86, "Si5–Br14": 2.37}, "bader_charge_e": -0.12, "bader_charges_e": {"C1": -0.75, "Si5": 2.62, "C6": -0.72, "C10": -0.78, "Br14": -0.66}, "work_function_eV": {"clean": 4.84, "with_it": 3.55}, "d_band_centre_of_the_bonded_atoms_when_clean_eV": -0.21, "largest_move_of_a_slab_atom_Å": 0.12, "wavenumbers_cm-1": "28 41 53 59 65 104 129 149 167 182 189 208 230 272 321 578 646 658 668 719 744 792 812 827 1192 1227 1247 1339 1348 1390 1405 1408 1414 2739 2749 2914 2931 2937 3009 3014 3018 3025", "structure_Å": "C1 0.00 0.00 3.04; H2 -0.59 0.23 3.95; H3 -0.77 -0.26 2.28; H4 0.54 0.90 2.75; Si5 1.15 -1.47 3.47; C6 1.79 -1.28 5.21; H7 2.30 -0.32 5.33; H8 2.49 -2.08 5.47; H9 0.95 -1.31 5.92; C10 0.39 -3.14 3.17; H11 1.13 -3.96 3.23; H12 -0.37 -3.31 3.95; H13 -0.17 -3.24 2.22; Br14 3.24 -1.45 2.36; Mo(s) 3.35 -2.97 0.03; Mo(s) 2.31 -0.34 0.08"}}, "notes": ["SiBr(CH3)3* is taken as it lands from the gas, with no full bond from its Si to the slab. A form with one may be much lower, and may be the one in which it lands on another face.", "Past the top further bonds part, to give Si(CH3)2* + CH3* + Br*, so the path doesn't end at the equation's products, and any backward rate follows only from detailed balance. ", "In RPBE the reactant lies above the free molecule at this structure, so that method's rates here mean little.", "In rev-vdW-DF2, r²SCAN+rVV10, optB88-vdW, RPBE the top lies below the reactants or the products, so the barrier is only the rise to the higher of those."], "run_times": ["a search for a fragment's poses with the learned potential PET-MAD (78 atoms): 504 s on 16 vCPUs (Intel Xeon).", "a search for a step's saddles with the learned potential PET-MAD (78 atoms): 2,086 s on 16 vCPUs (Intel Xeon).", "rev-vdW-DF2 search for a saddle and its ends in our DFT code, with the learned potential PET-MAD choosing the steps (78 atoms): 5,171 s on 16 vCPUs (AMD EPYC).", "rev-vdW-DF2 relaxation of a slab in our DFT code (64 atoms): 29 s on 16 vCPUs (AMD EPYC).", "rev-vdW-DF2 single point on a slab in our DFT code, with a search for lower electronic states, 3 runs (64 to 78 atoms): 20 to 647 s each on 16 vCPUs (AMD EPYC).", "r²SCAN+rVV10 single point on a slab in our DFT code, with a search for lower electronic states, 2 runs (64 to 78 atoms): 147 to 166 s each on 16 vCPUs (AMD EPYC).", "optB88-vdW single point on a slab in our DFT code, with a search for lower electronic states, 2 runs (64 to 78 atoms): 41 to 58 s each on 16 vCPUs (AMD EPYC).", "RPBE single point on a slab in our DFT code, with a search for lower electronic states, 2 runs (64 to 78 atoms): 45 to 79 s each on 16 vCPUs (AMD EPYC, Intel Xeon).", "searches for saddles and their ends with a learned potential, and not DFT (78 atoms): 22 s on one shared H100.", "rev-vdW-DF2 relaxation of a held top in our DFT code, with the learned potential PET-MAD choosing the steps (78 atoms): 163 s on 16 vCPUs (Intel Xeon).", "rev-vdW-DF2 force constants of an adsorbate by finite differences in our DFT code, 3 runs (78 atoms): 370 to 1,260 s each on 16 vCPUs (AMD EPYC, Intel Xeon)."]}